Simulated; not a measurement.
{"formula": "Cs2CrSe3", "space_group": "Cmcm", "property": "magnetic ground state among collinear orders", "method": {"name": "r²SCAN+rVV10", "program": "dft", "known_error": "On metals of V to Ni other than oxides and halides in our tests, it told rightly whether a magnet has a net moment or is an antiferromagnet in 82 of 96, made strong magnets' net moments 14% too large on average, and gave moments to 13 of 22 that have no magnetic order. Its competing phases and elements may have used any of our builds. Put on one zero, their energies agreed within 0.13 meV per atom in nine of ten, but about one magnetic run in fifty ended in another state."}, "notes": ["The moments are spins alone, and a site's is that within a sphere whose radius is about 0.4 of its atom's shortest bond.", "A label such as Se1 counts that element's sites, in the structure's order.", "The polarisation is averaged over about 0.1 eV.", "Without a U, r²SCAN+rVV10 can turn an insulating sulfide or selenide with moments into a metal, as r²SCAN did GaV₄S₈ in our tests, though most such metals had no gap in HSE06 either.", "r²SCAN+rVV10 can give a metal moments that are too large, or that the real one lacks, and can choose the wrong order."], "caution": "Some of these results are doubtful; see the notes after them.", "values": {"magnetic_order": "ferromagnetic", "kind_of_order_is_decided_in_this_method": true, "net_moment_μB_per_formula_unit": 2.0, "magnetisation_T": 0.12, "site_moments_μB": {"Cr": 2.35, "Se1": -0.1, "Se2": -0.16}, "spin_polarisation_at_fermi_level_percent": 100, "whole_band_gap_of_the_insulating_spin_eV": 1.68, "list_of_orders": [{"order": "parallel spins", "energy_meV_per_magnetic_atom": 0}, {"order": "spins opposed in none of the Cr–Cr pairs at 3.62 Å and half at 7.87 Å", "energy_meV_per_magnetic_atom": 8.4}, {"order": "spins opposed in none of the Cr–Cr pairs at 3.62 Å and all at 7.87 Å", "energy_meV_per_magnetic_atom": 10.7}, {"order": "spins opposed in 1/4 of the Cr–Cr pairs at 3.62 Å and half at 7.87 Å", "energy_meV_per_magnetic_atom": 38}, {"order": "spins opposed in all of the Cr–Cr pairs at 3.62 Å and half at 7.87 Å", "energy_meV_per_magnetic_atom": 65}]}, "structure": {"cell": {"a": 12.699, "b": 9.419, "c": 6.639}, "sites": [["Cs", "8g", 0.1521, 0.1628, 0.25], ["Cr", "4c", 0, 0.577, 0.25], ["Se", "4c", 0, 0.8246, 0.25], ["Se", "8e", 0.3702, 0, 0]], "relaxed_in": "r²SCAN+rVV10", "starting_structure": "a calculated one from the Open Quantum Materials Database"}, "ground_state": {"method": "r²SCAN+rVV10", "program": "dft", "energy_above_hull_meV_per_atom": 44}, "notes_on_the_results": {"notes": ["By their coarse meshes of k-points, the list's energies can be several meV off.", "This is the lowest state found from nine collinear starts. The list's distances and energies, per Cr, are from rougher runs with fewer k-points, on the structure relaxed from parallel spins. With the full k-points, and relaxed only where that promised a gain, the best other state lies 8.1 meV per Cr higher. The list leaves out further states, from +64 up.", "It is a half-metal, with its gap in the minority spin."]}}